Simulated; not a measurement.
{"formula": "Ba2TaAs3", "space_group": "Cmce", "property": "relaxed structure and formation energy", "method": {"name": "r²SCAN+rVV10", "program": "dft"}, "notes": ["A learned potential took the relaxation's first steps, and DFT finished it. No distortion of lower symmetry was looked for, except any that an order of spins or orbitals brings, so the crystal may be unstable against one.", "The values with spin–orbit coupling rest on a further run, with no atom moved. All the others leave it out.", "The hull is built from a list of measured and predicted phases of these elements, in the same method. Most of those were relaxed by a learned potential and then loosely by DFT, which in a few left the potential's cell as it was.", "In our tests the cohesive energies of 22 transition metals missed by 0.4 eV per atom on average, and a compound carries its elements' errors in proportion.", "A label such as Ba1 counts that element's sites, in the structure's order.", "The formation energy is relative to bcc Ba, bcc Ta and grey As."], "caution": "Some of these results are doubtful; see the notes after them.", "structure": {"cell": {"a": 7.089, "b": 13.721, "c": 15.904}, "sites": [["Ba", "8f", 0, 0.0478, 0.1572], ["Ba", "8f", 0, 0.1428, 0.5718], ["Ta", "8f", 0, 0.243, 0.8401], ["As", "8e", 0.25, 0.3225, 0.25], ["As", "8f", 0, 0.0829, 0.3659], ["As", "8f", 0, 0.1484, 0.9676]], "relaxed_in": "r²SCAN+rVV10", "before_relaxation": {"source": "a guess, made by putting other elements into another crystal's structure, and relaxing or resizing it with learned potentials", "space_group": "Cmce", "cell": {"a": 7.179, "b": 13.835, "c": 15.894}, "sites": [["Ba", "8f", 0, 0.0466, 0.1546], ["Ba", "8f", 0, 0.1427, 0.5699], ["Ta", "8f", 0, 0.2453, 0.8393], ["As", "8e", 0.25, 0.3175, 0.25], ["As", "8f", 0, 0.0815, 0.3645], ["As", "8f", 0, 0.1503, 0.9668]]}}, "values": {"formation_energy_eV_per_atom": -1.088, "energy_above_hull_meV_per_atom": 19, "cohesive_energy_eV_per_atom": 4.75, "band_gap_eV": 0.42, "gap_is_direct": false, "least_direct_gap_eV": 0.51, "density_g_per_cm3": 5.84, "volume_Å3_per_atom": 32.23, "magnetic_order": "none", "formation_energy_with_spin_orbit_eV_per_atom": -1.088, "band_gap_with_spin_orbit_eV": 0.41, "least_direct_gap_with_spin_orbit_eV": 0.51, "dimensions_of_bonding": 3, "is_polar": false, "nearest_neighbours_Å": {"Ta–As": 2.41, "Ba–As": 3.25}, "neighbours": {"Ba1": "7 As at 3.32 to 3.86 Å [2 more As at 4.42 Å]", "Ba2": "7 As at 3.25 to 3.60 Å [distorted BaAs₇ pentagonal bipyramid]", "Ta": "4 As (1 at 2.41, 1 at 2.42 and 2 at 2.45 Å) [TaAs₄ tetrahedron, angles 93 to 117°]", "As1": "2 Ta at 2.45 Å (137° apart) and 4 Ba (2 at 3.38 and 2 at 3.86 Å)", "As2": "1 Ta at 2.42 Å and 5 Ba at 3.25 to 3.60 Å", "As3": "1 Ta at 2.41 Å and 5 Ba at 3.31 to 3.60 Å"}, "shortest_distances_of_other_pairs_Å": {"Ba–Ta": 3.99}, "lowest_mixture_of_other_formulas": [{"formula": "Ba5As4", "space_group": "Cmce", "share_of_atoms": 0.375, "formation_energy_eV_per_atom": -1.375, "structure_is_by_analogy": true}, {"formula": "TaAs", "space_group": "I4_1md", "share_of_atoms": 0.333, "formation_energy_eV_per_atom": -0.661, "structure_is_from": "the Materials Project"}, {"formula": "Ba3As4", "space_group": "Fdd2", "share_of_atoms": 0.292, "formation_energy_eV_per_atom": -1.213, "structure_is_by_analogy": true}], "energy_above_that_mixture_meV_per_atom": 2}, "notes_on_the_results": {"notes": ["With a gap as narrow as this crystal's, r²SCAN+rVV10 can put the wrong valley lowest, as it does in Ge.", "Through its 7 As, Ba1 shares faces with 5 Ba and 1 Ta, edges with 3 Ba, and corners with 5 Ba and 6 Ta. Through its 7 As, Ba2 shares faces with 3 Ba, edges with 5 Ba and 4 Ta, and corners with 7 Ba and 1 Ta. Through its 4 As, Ta shares a face with 1 Ba, edges with 4 Ba, and corners with 7 Ba and 2 Ta (Ta–As–Ta 137°).", "The crystal lies 19 meV per atom above another structure of this formula, one built by analogy with a form of Ba₂TiAs₃, in space group Cmcm. That structure has a formation energy of −1.107 eV per atom and 28.2 Å³ per atom, and is listed with 12 atoms in its primitive cell. On its own mesh of k-points, that structure's gap is zero in r²SCAN+rVV10.", "The relaxed crystal is itself among the listed phases, one built by analogy with a form of Ba₂VN₃.", "No moments survive from a start with parallel spins.", "The band gap is indirect, from the zone-boundary point k = (0, 1, 0) to Γ. The least direct gap lies at a point near k = (0, 0.22, 0). Here k is in the reciprocal axes of the conventional cell.", "In r²SCAN+rVV10, a gap as narrow as this crystal's is often half the real one, or less."], "on_the_method": {"known_error": "On compounds with a large volume per atom in our tests, it missed measured formation enthalpies by 0.06 eV per atom and volumes by 1.7% on average. Its competing phases and elements may have used any of our builds. Put on one zero, their energies agreed within 0.13 meV per atom in nine of ten, but about one magnetic run in fifty ended in another state."}}, "run_times": {"relaxation_and_ground_state": ["The learned potential PET-MAD, first guess at the structure, which DFT may not use (24 atoms): 11 s on 4 vCPUs (Intel Xeon).", "r²SCAN+rVV10 single point, 3 runs (24 atoms): from 18 s (96 k-points) to 31 s (81 k-points) on 16 vCPUs, summing to 72 s.", "r²SCAN+rVV10 single point (24 atoms, 16 k-points): 34 s on 4 vCPUs (Intel Xeon).", "r²SCAN+rVV10 relaxation (24 atoms, 32 k-points, 5 steps): 19 s on 16 vCPUs (AMD EPYC).", "r²SCAN+rVV10 single point with band energies, 2 runs (24 atoms, 30 k-points): 30 s (bands at 15 k-points) and 82 s (bands at 57 k-points) on 16 vCPUs (Intel Xeon).", "r²SCAN+rVV10+SOC single point with band energies (24 atoms, 16 k-points, bands at 11 k-points): 28 s on 16 vCPUs (AMD EPYC).", "Together these used 65 vCPU-minutes."]}}